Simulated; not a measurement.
{"material": "amorphous Hf₀.₆Sc₀.₄O₁.₈ on monolayer WSe₂", "family": "amorphous insulators on monolayer channels", "design": {"channel": "WSe2", "host": "Hf", "guest": "Sc", "share": 0.4, "nitrogen": 0}, "what": "one periodic stack of amorphous Hf₀.₆Sc₀.₄O₁.₈ and monolayer WSe₂, with two interfaces", "formula": "Hf27Sc18W12H8O85Se24", "method": "A stack is periodic, with one perfect trigonal prismatic sheet of 12 formula units between the two faces of a film of the insulator. The film was melted and quenched alone by the learned potential PET-MAD, with every mass set to 25 u, and four hydrogens on each face, which extra anions balance (two H₂O in an oxide). Restraints kept it within 21 Å, the anions apart, and each hydrogen on an anion near its face. That potential, with D3's dispersion, laid the sheet on the film and set the stack's height. Then r²SCAN+rVV10 relaxed its atoms for up to about eight steps at Γ, and r²SCAN at one other k-point lined up the sheet and the film's middle by the potentials at their atoms. The insulator's edges are medians over 6 cells of the glass alone, which PET-MAD quenched and r²SCAN relaxed. They are from PBE0 with 1/ε∞ of exact exchange, in one snapshot of PET-MAD's zero-point and 300 K vibrations. The sheet is cut from the 2H crystal, as r²SCAN+rVV10 relaxes that. Its edges are the free sheet's in HSE06, each moved as spin–orbit coupling moves r²SCAN's. The code is our DFT code, but for the crystal, the spin–orbit shifts and the glass's ε∞, which are VASP's.", "check_against_measurements": {"summary": "This method failed its check, against 20 barriers for holes by photoemission on MoS₂ and WS₂ of one or more layers. A change of insulator was 1.31 eV off (root mean square), where 0.5 was allowed and predicting no change gives 1.28. The values were 1.0 eV off, and the worst, one each of TiO₂ and ZnO, 2.5 eV. Three changes of channel on silica were 0.95 eV off, against 0.57. Six conduction edges by internal photoemission were from 0.4 eV too low to 1.4 eV too high. These figures are from before hydrogen was tethered to the anions in the melt. The channel's gap, which the barrier for electrons subtracts, is unchecked, as are the density, the permittivity and the bonds.", "properties": {}}, "caveats": ["The barriers rest on the dipoles of the film's faces, which the potential and the assumed amount of hydrogen set, and the standard errors leave that out. The potential feels no long-range field, and nothing keeps a film unpolarised. So a stack's barriers are for the film's middle, between faces whose own can differ by 2 eV. An insulator that is grown on a sheet may meet it quite differently, and its screening of the sheet's gap isn't included.", "A stack has a gap if r²SCAN gives it over 0.3 eV at its one k-point. The others are averaged in, and the mean is unsound if they are the majority.", "By our own rule, a cell is partly crystallised if its cations' strongest Bragg peak is over half a perfect crystal's. Glassy ones have 0.15 to 0.4 of it, and some lie between.", "The hybrid's gaps of these glasses can miss those of real films by about 2 eV either way. Silica's is 9.9 eV against a measured 8.9 (Afanas'ev and Stesmans, 2000).", "The quick quench leaves defects in some films, such as molecules of water, or silicon with under four anions."], "this_stack": {"electron_barrier_ev": 1.66, "hole_barrier_ev": 2.652, "r2scan_gap_at_one_k_point_ev": 2.262}, "mean_of_all_stacks": {"electron_barrier_ev": 1.854, "hole_barrier_ev": 2.458, "percent_with_a_gap": 100.0}, "partly_crystallised": false, "strongest_bragg_peak_of_the_cations": 0.36, "closest_pair_across_without_hydrogen": {"atoms": "Se–O", "angstrom": 2.8}, "hydrogens_on_no_anion": 0, "quench_ps": 14.4, "structure_from_learned_potential": {"lattice_angstrom": [[11.424, 0.0, 0.0], [-5.712, 9.894, 0.0], [0.0, 0.0, 24.052]], "sites_fractional": [["W", 0.1376, 0.6574, 0.0736], ["Se", 0.8012, 0.321, 0.0054], ["Se", 0.8028, 0.3227, 0.1425], ["W", 0.3025, 0.9896, 0.0737], ["Se", 0.9696, 0.6551, 0.0043], ["Se", 0.9705, 0.657, 0.1416], ["W", 0.1356, 0.1559, 0.0737], ["Se", 0.8025, 0.8229, 0.0041], ["Se", 0.8033, 0.8232, 0.1417], ["W", 0.3032, 0.4896, 0.0744], ["Se", 0.9698, 0.1571, 0.0042], ["Se", 0.9691, 0.1561, 0.143], ["W", 0.4688, 0.8229, 0.0736], ["Se", 0.1379, 0.4895, 0.0057], ["Se", 0.1356, 0.4903, 0.1432], ["W", 0.4671, 0.3216, 0.0737], ["Se", 0.1367, 0.9904, 0.004], ["Se", 0.1355, 0.9889, 0.1427], ["W", 0.6351, 0.6565, 0.0732], ["Se", 0.302, 0.3231, 0.0045], ["Se", 0.3015, 0.322, 0.1431], ["W", 0.8032, 0.9901, 0.0732], ["Se", 0.4687, 0.6558, 0.0045], ["Se", 0.4697, 0.6571, 0.143], ["W", 0.6349, 0.1556, 0.074], ["Se", 0.3032, 0.8235, 0.0042], ["Se", 0.3026, 0.8233, 0.1432], ["W", 0.8028, 0.4889, 0.0736], ["Se", 0.4691, 0.1561, 0.0044], ["Se", 0.4683, 0.1563, 0.1434], ["W", 0.9704, 0.8235, 0.0729], ["Se", 0.6352, 0.4886, 0.0046], ["Se", 0.6345, 0.4887, 0.1417], ["W", 0.9693, 0.3224, 0.0739], ["Se", 0.6361, 0.9898, 0.0044], ["Se", 0.6359, 0.9893, 0.1421], ["O", 0.3715, 0.0317, 0.6171], ["O", 0.1564, 0.8146, 0.8061], ["Hf", 0.9242, 0.3375, 0.83], ["O", 0.5809, 0.1074, 0.4074], ["Sc", 0.4505, 0.2066, 0.5687], ["O", 0.4926, 0.0574, 0.7565], ["O", 0.6328, 0.3003, 0.3139], ["O", 0.8613, 0.1357, 0.8226], ["O", 0.135, 0.9269, 0.5393], ["O", 0.9748, 0.5023, 0.7805], ["Hf", 0.4219, 0.6631, 0.4097], ["O", 0.8129, 0.2114, 0.3424], ["O", 0.1645, 0.3006, 0.4977], ["O", 0.115, 0.1843, 0.3673], ["Hf", 0.7124, 0.8846, 0.5664], ["Hf", 0.9805, 0.1085, 0.6553], ["O", 0.9862, 0.427, 0.5297], ["O", 0.9442, 0.7168, 0.7313], ["Sc", 0.9404, 0.7454, 0.5239], ["O", 0.9408, 0.0809, 0.466], ["O", 0.1426, 0.248, 0.7058], ["Hf", 0.8342, 0.4962, 0.7273], ["O", 0.3738, 0.4648, 0.6779], ["Hf", 0.6143, 0.0395, 0.4825], ["O", 0.1206, 0.8242, 0.3504], ["O", 0.8413, 0.8499, 0.5229], ["O", 0.7219, 0.5592, 0.6777], ["Sc", 0.3387, 0.7466, 0.5422], ["O", 0.5058, 0.3444, 0.644], ["O", 0.9007, 0.4954, 0.435], ["O", 0.8143, 0.685, 0.4502], ["O", 0.7765, 0.9833, 0.3765], ["O", 0.2389, 0.1242, 0.2923], ["Sc", 0.2281, 0.9206, 0.4613], ["O", 0.178, 0.7133, 0.5891], ["Hf", 0.7017, 0.0926, 0.7605], ["Hf", 0.7798, 0.3737, 0.5029], ["Hf", 0.8283, 0.775, 0.681], ["O", 0.6179, 0.9069, 0.7924], ["O", 0.2432, 0.6876, 0.2797], ["O", 0.091, 0.9804, 0.4394], ["Hf", 0.8046, 0.8696, 0.44], ["O", 0.4489, 0.3564, 0.2722], ["Sc", 0.156, 0.6753, 0.7493], ["Sc", 0.7736, 0.2458, 0.6447], ["O", 0.0974, 0.3388, 0.8018], ["Hf", 0.1012, 0.9977, 0.3517], ["O", 0.6563, 0.378, 0.4385], ["O", 0.5113, 0.8135, 0.5859], ["O", 0.3379, 0.5144, 0.3545], ["O", 0.4296, 0.3061, 0.3776], ["Sc", 0.0958, 0.5368, 0.4549], ["Sc", 0.0053, 0.1339, 0.7786], ["O", 0.426, 0.1887, 0.8563], ["Sc", 0.6275, 0.5422, 0.4222], ["O", 0.5723, 0.1855, 0.5083], ["O", 0.0577, 0.3958, 0.398], ["O", 0.6923, 0.3213, 0.5876], ["Sc", 0.9472, 0.1928, 0.3956], ["O", 0.8059, 0.9237, 0.6406], ["O", 0.4097, 0.2701, 0.7421], ["O", 0.6617, 0.449, 0.7777], ["Hf", 0.4699, 0.6552, 0.6391], ["Sc", 0.1012, 0.9157, 0.7479], ["O", 0.8071, 0.5021, 0.2364], ["O", 0.467, 0.0188, 0.2956], ["Hf", 0.274, 0.3272, 0.3204], ["O", 0.1384, 0.0684, 0.8039], ["Hf", 0.6331, 0.0313, 0.3383], ["O", 0.2972, 0.6123, 0.4821], ["O", 0.6137, 0.6921, 0.7113], ["O", 0.2822, 0.2431, 0.5789], ["O", 0.4005, 0.9119, 0.4918], ["Hf", 0.6632, 0.4908, 0.5965], ["O", 0.9123, 0.4754, 0.6554], ["Hf", 0.5418, 0.2374, 0.7901], ["O", 0.6738, 0.6702, 0.2642], ["Hf", 0.1245, 0.104, 0.5093], ["O", 0.9633, 0.2731, 0.6178], ["O", 0.2911, 0.6415, 0.7859], ["Sc", 0.7616, 0.8382, 0.3164], ["O", 0.8168, 0.552, 0.5416], ["Hf", 0.9487, 0.675, 0.3879], ["O", 0.9668, 0.5326, 0.3308], ["O", 0.3275, 0.1415, 0.491], ["Sc", 0.7996, 0.37, 0.3672], ["O", 0.2324, 0.6636, 0.3888], ["O", 0.4319, 0.5241, 0.7804], ["Sc", 0.4432, 0.9623, 0.6816], ["Hf", 0.6537, 0.4777, 0.2808], ["O", 0.6388, 0.0566, 0.6735], ["Hf", 0.536, 0.4708, 0.7242], ["O", 0.7148, 0.2409, 0.8208], ["Sc", 0.3073, 0.8305, 0.3331], ["O", 0.6394, 0.8704, 0.4802], ["O", 0.0746, 0.7278, 0.4625], ["O", 0.5192, 0.41, 0.5372], ["O", 0.3289, 0.0447, 0.3833], ["Hf", 0.2355, 0.446, 0.7436], ["Hf", 0.3465, 0.431, 0.5266], ["Hf", 0.4283, 0.1718, 0.3111], ["O", 0.7242, 0.2904, 0.7193], ["O", 0.1642, 0.5317, 0.6922], ["O", 0.0023, 0.0936, 0.5721], ["Hf", 0.1447, 0.5209, 0.3238], ["O", 0.8088, 0.2218, 0.4667], ["O", 0.9704, 0.4198, 0.9028], ["O", 0.1536, 0.373, 0.2806], ["O", 0.9599, 0.9643, 0.2846], ["Sc", 0.3, 0.2372, 0.6654], ["O", 0.6339, 0.6664, 0.5995], ["O", 0.3201, 0.5484, 0.5831], ["O", 0.4852, 0.8465, 0.3698], ["O", 0.6317, 0.7151, 0.3888], ["O", 0.9032, 0.8365, 0.369], ["Hf", 0.1616, 0.883, 0.6201], ["O", 0.4343, 0.7719, 0.6942], ["Hf", 0.4916, 0.7284, 0.7667], ["Hf", 0.4745, 0.2029, 0.4346], ["O", 0.7484, 0.5538, 0.3525], ["O", 0.4622, 0.5311, 0.4592], ["O", 0.7374, 0.0725, 0.5547], ["O", 0.6787, 0.9388, 0.2731], ["Sc", 0.0699, 0.4984, 0.6157], ["O", 0.2172, 0.8452, 0.6978], ["O", 0.8769, 0.1473, 0.7161], ["O", 0.1453, 0.0343, 0.664], ["O", 0.9397, 0.9482, 0.7295], ["Sc", 0.9423, 0.2197, 0.5308], ["O", 0.9494, 0.7777, 0.6176], ["H", 0.8866, 0.5222, 0.2596], ["H", 0.6401, 0.9261, 0.2364], ["H", 0.9898, 0.0299, 0.2551], ["H", 0.6915, 0.6983, 0.2256], ["H", 0.2328, 0.8665, 0.8299], ["H", 0.0044, 0.5143, 0.9094], ["H", 0.2217, 0.115, 0.825], ["H", 0.4428, 0.1778, 0.8946]]}, "structure_after_r2scan": {"lattice_angstrom": [[11.424, 0.0, 0.0], [-5.712, 9.894, 0.0], [0.0, 0.0, 24.052]], "sites_fractional": [["W", 0.1345, 0.6764, 0.0796], ["Se", 0.7994, 0.3404, 0.0103], ["Se", 0.8, 0.3405, 0.1494], ["W", 0.3, 0.0071, 0.0795], ["Se", 0.9669, 0.6736, 0.0095], ["Se", 0.9688, 0.6765, 0.1483], ["W", 0.1329, 0.1746, 0.0797], ["Se", 0.799, 0.8402, 0.0097], ["Se", 0.801, 0.8411, 0.1488], ["W", 0.301, 0.5067, 0.0807], ["Se", 0.9666, 0.1745, 0.0099], ["Se", 0.966, 0.1733, 0.1495], ["W", 0.4654, 0.8402, 0.0797], ["Se", 0.1354, 0.5081, 0.0123], ["Se", 0.1325, 0.5079, 0.1494], ["W", 0.4641, 0.3393, 0.0799], ["Se", 0.1338, 0.0083, 0.0099], ["Se", 0.1326, 0.0067, 0.1487], ["W", 0.6332, 0.6749, 0.0799], ["Se", 0.2994, 0.341, 0.0102], ["Se", 0.2986, 0.3393, 0.15], ["W", 0.8007, 0.0074, 0.0792], ["Se", 0.4662, 0.6734, 0.0106], ["Se", 0.4667, 0.6747, 0.1499], ["W", 0.6332, 0.1753, 0.0796], ["Se", 0.3005, 0.8414, 0.0098], ["Se", 0.2999, 0.8413, 0.1496], ["W", 0.8015, 0.5074, 0.0798], ["Se", 0.4663, 0.1744, 0.0102], ["Se", 0.4657, 0.1735, 0.1495], ["W", 0.9666, 0.8407, 0.0787], ["Se", 0.6329, 0.507, 0.0109], ["Se", 0.6325, 0.5059, 0.1481], ["W", 0.9652, 0.3394, 0.0799], ["Se", 0.6329, 0.0076, 0.0102], ["Se", 0.6332, 0.0081, 0.1478], ["O", 0.3744, 0.0284, 0.6151], ["O", 0.1652, 0.8134, 0.8014], ["Hf", 0.9279, 0.3327, 0.828], ["O", 0.5843, 0.1033, 0.4053], ["Sc", 0.4558, 0.2037, 0.5665], ["O", 0.4978, 0.055, 0.7539], ["O", 0.634, 0.3005, 0.3094], ["O", 0.8635, 0.1311, 0.8187], ["O", 0.1381, 0.9236, 0.5368], ["O", 0.9781, 0.5004, 0.7785], ["Hf", 0.4227, 0.6586, 0.4077], ["O", 0.8129, 0.2094, 0.3398], ["O", 0.1661, 0.2974, 0.4956], ["O", 0.115, 0.1794, 0.3653], ["Hf", 0.7143, 0.8821, 0.5643], ["Hf", 0.9841, 0.1052, 0.6528], ["O", 0.9893, 0.4243, 0.527], ["O", 0.9401, 0.714, 0.7295], ["Sc", 0.9438, 0.7422, 0.5222], ["O", 0.9432, 0.0778, 0.4635], ["O", 0.1466, 0.2435, 0.7035], ["Hf", 0.8373, 0.4941, 0.7257], ["O", 0.3771, 0.4603, 0.6753], ["Hf", 0.6171, 0.0371, 0.4806], ["O", 0.1236, 0.8226, 0.3503], ["O", 0.8449, 0.8482, 0.5215], ["O", 0.7238, 0.5548, 0.675], ["Sc", 0.3419, 0.7434, 0.5403], ["O", 0.509, 0.3401, 0.6405], ["O", 0.9028, 0.4917, 0.4325], ["O", 0.8182, 0.6826, 0.4494], ["O", 0.7782, 0.98, 0.3741], ["O", 0.2385, 0.1179, 0.2905], ["Sc", 0.2304, 0.9165, 0.4584], ["O", 0.1812, 0.7102, 0.5869], ["Hf", 0.7051, 0.0894, 0.7584], ["Hf", 0.7828, 0.3706, 0.5], ["Hf", 0.8283, 0.7712, 0.678], ["O", 0.621, 0.9032, 0.7896], ["O", 0.2472, 0.6851, 0.2778], ["O", 0.0924, 0.9756, 0.4372], ["Hf", 0.8068, 0.8667, 0.4386], ["O", 0.4444, 0.3509, 0.2694], ["Sc", 0.1611, 0.6695, 0.7472], ["Sc", 0.776, 0.2411, 0.6431], ["O", 0.0991, 0.3346, 0.7989], ["Hf", 0.0998, 0.9934, 0.3491], ["O", 0.6591, 0.3738, 0.4354], ["O", 0.5137, 0.811, 0.5851], ["O", 0.3386, 0.5109, 0.3518], ["O", 0.4324, 0.3028, 0.3749], ["Sc", 0.0983, 0.5336, 0.4526], ["Sc", 0.0083, 0.1294, 0.7757], ["O", 0.4325, 0.1914, 0.854], ["Sc", 0.63, 0.5389, 0.4224], ["O", 0.5754, 0.183, 0.5055], ["O", 0.0598, 0.3927, 0.3954], ["O", 0.6947, 0.3169, 0.5853], ["Sc", 0.9471, 0.1898, 0.393], ["O", 0.8094, 0.9223, 0.6379], ["O", 0.4144, 0.2657, 0.7387], ["O", 0.665, 0.4464, 0.7754], ["Hf", 0.473, 0.6524, 0.6375], ["Sc", 0.1026, 0.9104, 0.745], ["O", 0.8165, 0.5295, 0.2403], ["O", 0.4694, 0.0158, 0.2937], ["Hf", 0.2734, 0.3226, 0.318], ["O", 0.1389, 0.0617, 0.8017], ["Hf", 0.634, 0.0274, 0.3359], ["O", 0.2993, 0.6096, 0.4799], ["O", 0.6163, 0.6889, 0.7094], ["O", 0.2867, 0.2407, 0.576], ["O", 0.4031, 0.9093, 0.49], ["Hf", 0.6677, 0.4873, 0.5941], ["O", 0.9157, 0.4737, 0.6536], ["Hf", 0.5464, 0.2346, 0.7878], ["O", 0.6365, 0.6555, 0.2708], ["Hf", 0.1264, 0.0999, 0.5065], ["O", 0.967, 0.2708, 0.6151], ["O", 0.2936, 0.6332, 0.784], ["Sc", 0.7601, 0.8315, 0.3154], ["O", 0.8209, 0.548, 0.5394], ["Hf", 0.9507, 0.672, 0.3865], ["O", 0.9698, 0.5329, 0.3293], ["O", 0.3299, 0.1379, 0.4884], ["Sc", 0.7991, 0.3681, 0.3639], ["O", 0.234, 0.6606, 0.3868], ["O", 0.4347, 0.5179, 0.7778], ["Sc", 0.446, 0.9579, 0.68], ["Hf", 0.6496, 0.4779, 0.2803], ["O", 0.6411, 0.0516, 0.6708], ["Hf", 0.5397, 0.4667, 0.722], ["O", 0.7194, 0.2388, 0.8179], ["Sc", 0.3096, 0.8279, 0.3314], ["O", 0.6418, 0.8682, 0.4791], ["O", 0.0771, 0.7239, 0.4608], ["O", 0.525, 0.4089, 0.5341], ["O", 0.334, 0.0416, 0.3812], ["Hf", 0.2389, 0.4408, 0.7412], ["Hf", 0.3482, 0.4255, 0.5249], ["Hf", 0.4293, 0.1688, 0.3078], ["O", 0.7246, 0.2876, 0.7166], ["O", 0.1672, 0.5262, 0.6897], ["O", 0.0072, 0.0916, 0.5698], ["Hf", 0.1473, 0.5183, 0.3215], ["O", 0.8124, 0.2189, 0.4641], ["O", 0.9659, 0.3945, 0.9033], ["O", 0.1533, 0.3691, 0.2784], ["O", 0.958, 0.9563, 0.2829], ["Sc", 0.3041, 0.2327, 0.663], ["O", 0.6385, 0.6645, 0.5988], ["O", 0.3246, 0.5457, 0.5807], ["O", 0.4873, 0.8426, 0.368], ["O", 0.6338, 0.7126, 0.3899], ["O", 0.903, 0.8318, 0.3675], ["Hf", 0.1653, 0.8801, 0.6175], ["O", 0.4355, 0.7662, 0.6934], ["Hf", 0.4948, 0.724, 0.7655], ["Hf", 0.476, 0.1984, 0.4319], ["O", 0.7482, 0.5522, 0.3515], ["O", 0.4606, 0.5242, 0.4567], ["O", 0.7411, 0.0706, 0.5525], ["O", 0.6784, 0.9312, 0.2719], ["Sc", 0.0718, 0.4941, 0.6134], ["O", 0.2168, 0.8393, 0.6958], ["O", 0.8796, 0.1459, 0.7127], ["O", 0.1495, 0.0306, 0.6615], ["O", 0.944, 0.9478, 0.7257], ["Sc", 0.947, 0.2179, 0.5284], ["O", 0.9525, 0.7749, 0.6156], ["H", 0.8921, 0.5416, 0.2637], ["H", 0.6358, 0.9131, 0.2359], ["H", 0.986, 0.0194, 0.2524], ["H", 0.5593, 0.6509, 0.2522], ["H", 0.1499, 0.806, 0.8408], ["H", 0.0472, 0.4423, 0.9251], ["H", 0.2224, 0.1071, 0.8227], ["H", 0.4419, 0.1736, 0.8923]]}, "definitions": "The barrier for holes is the channel's valence edge less the insulator's, and that for electrons is the insulator's conduction edge less the channel's. By our own rule, the glass's valence edge passes over one filled level for every 20 anions, which in oxides usually puts it 0.2 to 0.7 eV under the highest, and with nitrogen can put it further. Its conduction edge passes over up to as many empty levels that are spread over fewer than ten atoms.", "run_times": ["r²SCAN and HSE06 on the channel in our DFT code, 2 runs (3 to 12 atoms): 24 to 45 s each on 16 vCPUs (AMD EPYC, Intel Xeon).", "melt, quench and vibrations of the glass with PET-MAD, 6 runs (98 atoms): 1,134 to 1,281 s each on 4 vCPUs (Intel Xeon).", "r²SCAN relaxation of the glass in our DFT code, 6 runs (98 atoms): 154 to 332 s each on 16 vCPUs (AMD EPYC, Intel Xeon).", "levels of the glass in our DFT code, once with HSE06 and twice with dielectric-dependent PBE0, 6 runs (98 atoms): 350 to 711 s each on 16 vCPUs (AMD EPYC, Intel Xeon).", "melt and quench of the film with PET-MAD, 16 runs (138 atoms): 1,735 to 2,803 s each on 4 vCPUs (AMD EPYC).", "relaxation of the sheet on the film with PET-MAD and D3, 16 runs (174 atoms): 469 to 743 s each on 4 vCPUs (AMD EPYC).", "r²SCAN+rVV10 relaxation of the stack in our DFT code, 16 runs (174 atoms): 105 to 289 s each on 16 vCPUs (AMD EPYC, Intel Xeon)."]}